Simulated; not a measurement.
{"formula": "Cs2NaInH6", "space_group": "Fm-3m", "property": "electric field gradients and quadrupole couplings", "method": {"name": "r²SCAN", "program": "dft", "known_error": "In our tests on 74 crystals, 83 quadrupole couplings of various elements lay typically 10% from the measured ones, and within 25% four times in five, though small ones can be far off."}, "notes": ["The gradients are for atoms at rest. Vzz is the tensor's principal value of largest size. A coupling is the size of eQVzz/h, for the isotope's tabulated quadrupole moment Q (Stone, IAEA, INDC(NDS)-0833, 2021).", "Spin–orbit coupling is left out, which can move the gradients at and beside In. In our tests it moved some heavy elements' by next to nothing, and Bi's in Bi₂Se₃ by over half.", "Our tests had no ²H.", "The remaining notes are on the crystal's structure and ground state.", "The gap in r²SCAN is typically 20 to 30% too narrow, by our tests."], "values": {"sites": {"Cs": {"Vzz_1e21_V_per_m2": 0.0}, "Na": {"Vzz_1e21_V_per_m2": 0.0}, "In": {"Vzz_1e21_V_per_m2": 0.0}, "H": {"Vzz_1e21_V_per_m2": 0.4, "asymmetry": 0.0, "Vzz_axis": "along ⟨100⟩ (towards a neighbouring In)", "isotope": "2H", "quadrupole_coupling_size_MHz": 0.028, "highest_NQR_line_MHz": 0.021}}}, "structure": {"cell": {"a": 8.855}, "sites": [["Cs", "8c", 0.25, 0.25, 0.25], ["Na", "4a", 0, 0, 0], ["In", "4b", 0.5, 0.5, 0.5], ["H", "24e", 0.277, 0, 0]], "relaxed_in": "r²SCAN", "starting_structure": "a calculated one from the Materials Project"}, "ground_state": {"method": "r²SCAN", "program": "dft", "energy_above_hull_meV_per_atom": 3, "magnetic_order": "none"}, "notes_on_the_results": {"notes": ["Among the atoms of H, Vzz lies along 3 different directions."]}, "run_times": {"this_property": ["r²SCAN single point with electric field gradients (10 atoms, 6×6×6 k-mesh): 7 s on 4 vCPUs (Intel Xeon)."]}}